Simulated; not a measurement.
{"what": "The least recoil energy that knocks SiCl off a surface, as in sputtering and in the ion step of plasma atomic layer etching", "surface": "β-Si₃N₄(0001) with 6.0 NH₂ and 6.0 NH per nm², then modified (NH₂ replaced by Cl: 1 in the cell, or 0.7 per nm²)", "kick": "It's given to the group SiCl, led by its Si, along the outward normal. All its atoms get the same velocity, whereas a real collision usually hits one. Of a recoil of the Si alone, only 44% would be the motion of the group as a whole, so its threshold could be quite different.", "series": "Other records change the material, its ending, the modifier, its coverage, the kicked atoms or the angle.", "method": "Born–Oppenheimer molecular dynamics in plane-wave PAW DFT, with r²SCAN in VASP, a cutoff of 400 eV and no dipole correction. It has Γ alone, Gaussian smearing of 0.08 eV, whose free energy it follows, and the PAW files Cl, H, N and Si.", "search": "The kicked atoms are given one common velocity, and the rest start still, at 0 K. Velocity Verlet moves them on VASP's forces, with no thermostat and a time step that keeps each move under about 0.1 Å. As bonds stretch, the electrons are solved again from spin-polarised starts, and a lower state is taken. A trial near the threshold then goes back to about where that state became the lower. The energy that it still gains is added to the outward motion of the kicked atoms and their ligands. A trial ends once the leading atom has turned back, or has come clear, with whatever it carries, by 2.5 Å more than the covalent radii's sum and at least 4 Å, or by 0.8 Å less once it's over the whole slab and pulled by under 0.2 eV/Å. One that does neither in 1.6 ps or 700 steps, or that nears the slab's next image, counts as not leaving. One that is clear counts as leaving if it has energy to spare. That is its kinetic energy along the normal, less the binding that remains and the numerical drift of the total energy, of which a hot molecule, or one with atoms that weren't kicked, is charged only its rise's share. The binding comes from the slab and the fragment calculated apart, each neutral and as it stands. Kicks are tried until one that takes it off and one that doesn't lie within 6%. That assumes that a stronger kick never does less, which can fail where the atom runs into others or can take them with it. Where that seemed likely, a weaker kick was tried too.", "limits": "This is one site and one direction, and counts only the first flight. What leaves is taken to be neutral, and the electrons stay in their lowest state that was found. Their total spin is free to change, which a real flight may be too quick for, and would then cost more. There are no vibrations, which would spread the threshold, and no spin–orbit coupling, which would lower it for a heavy open-shell atom. It isn't the ion energy at which sputtering begins, since an ion passes on only part of its energy, and that has to be turned outwards.", "check_against_measurements": "Three thresholds in r²SCAN were checked against electron-beam damage. A threshold's largest part is the energy to free an atom, which was checked by 24 elements' cohesive energies, without zero-point or spin–orbit terms. In r²SCAN those are a mean of 0.36 eV (6%) off, and the differences between elements 0.51 eV (25%), of which 94% have the right sign. The three thresholds meet the marks that were set beforehand, and those differences miss theirs, of 20%. Neither check has a surface of this sort, so it's unchecked.", "slab": "ClH₄₃N₆₈Si₄₅, over 150 Å². The slab was cut from the bulk crystal, with five atomic planes. Its lowest layers are held at the bulk's places, and their cut bonds are capped with H. Its top was annealed with the learned potential PET-MAD-S 1.6, and r²SCAN+rVV10 then chose among several forms. Of the surface before its modification: The crystal's own narrow channels run straight through the slab, to its held back. The modified layer is the lowest, in r²SCAN+rVV10 in our DFT code, of those that learned potentials proposed after 4,247 trial structures. A plasma leaves a layer that is less ordered, and often thicker. Its lattice is r²SCAN+rVV10's, from our DFT code. Its free atoms were relaxed in r²SCAN in VASP, to a largest force of 0.04 eV/Å.", "threshold_in_r²SCAN": {"eV": 36.4, "between_eV": [35.38, 37.37], "found": "as the middle of those two kicks, to within 2.7%", "the_Si_leaves_just_above_it_as": "Si"}, "doubts": ["Some of these results are doubtful; see the notes after them."], "the_kicked_atoms": {"about": "In r²SCAN, before the kick. Bonds are judged by distance, up to 1.25 times the covalent radii's sum, but none is counted between a compound's cations, and only one for an H on a non-metal. Bader's charges scatter by about 0.1 e between like atoms.", "kicked_mass_Da": 63.5, "depth_of_the_Si_under_the_highest_atom_Å": 2.3, "bonds_to_the_rest_Å": {"Si–N": [1.69, 1.71, 1.72]}, "bonds_within_the_group_Å": {"Si–Cl": [2.1]}, "Bader_charges_e": {"the_kicked_Si": 3.03, "the_whole_group": 2.24, "mean_of_the_atoms_that_hold_it": {"N": -2.2}}, "the_slab's_gap_on_these_k_points_eV": 4.18}, "frozen_removal_energy": {"about": "The energy to take the kicked atoms far away with every atom frozen, theirs and the slab's, as single points on the r²SCAN structure. The slab and the free atoms are each neutral, and each the lowest that a few starting spins led to. The other methods start from r²SCAN's electronic states, and only rVV10 has long-range dispersion. Nothing relaxes, so it's more than a desorption energy.", "eV": {"r²SCAN": 12.78, "r²SCAN+rVV10": 13.1, "PBEsol": 13.01, "RPBE": 11.39, "HSE06": 12.93}, "the_methods": "agree that it costs energy", "spread_eV": 1.71, "spread_%_of_r²SCAN's": 13.4, "moments_in_r²SCAN_μB": {"free SiCl": 1, "the slab that is left": 3.0}}, "trials_in_r²SCAN": [{"kick_eV": 18.19, "outcome": "the Si turned back", "kicked_atoms_that_tore_off_the_Si": ["Cl"], "after_fs": 60, "steps_calculated": 43, "highest_rise_of_the_group's_centre_Å": 2.67, "gained_by_changes_of_spin_state_eV": 0.02, "drift_of_the_total_energy_%_of_the_kick": 0.6}, {"kick_eV": 22.74, "outcome": "the Si turned back", "kicked_atoms_that_tore_off_the_Si": ["Cl"], "after_fs": 51, "steps_calculated": 43, "highest_rise_of_the_group's_centre_Å": 2.92, "gained_by_changes_of_spin_state_eV": 0.02, "drift_of_the_total_energy_%_of_the_kick": 0.4}, {"kick_eV": 28.42, "outcome": "the Si turned back", "kicked_atoms_that_tore_off_the_Si": ["Cl"], "others_that_flew_clear_and_were_taken_out": ["Cl, with 12.42 eV along the normal"], "after_fs": 53, "steps_calculated": 50, "highest_rise_of_the_group's_centre_Å": 3.37, "gained_by_changes_of_spin_state_eV": 0.02, "drift_of_the_total_energy_%_of_the_kick": 0.3}, {"kick_eV": 35.38, "outcome": "the Si turned back", "kicked_atoms_that_tore_off_the_Si": ["Cl"], "others_that_flew_clear_and_were_taken_out": ["Cl, with 14.32 eV along the normal"], "after_fs": 94, "steps_calculated": 89, "highest_rise_of_the_group's_centre_Å": 4.28, "gained_by_changes_of_spin_state_eV": 0.02, "drift_of_the_total_energy_%_of_the_kick": 0.3}, {"kick_eV": 37.37, "outcome": "Si leaves", "kicked_atoms_that_tore_off_the_Si": ["Cl"], "others_that_flew_clear_and_were_taken_out": ["Cl, with 14.85 eV along the normal"], "after_fs": 104, "steps_calculated": 101, "highest_rise_of_the_group's_centre_Å": 5.27, "kinetic_energy_along_the_normal_eV": 1.52, "binding_that_remains_eV": 0.08, "spare_eV": 1.35, "gained_by_changes_of_spin_state_eV": 0.02, "drift_of_the_total_energy_%_of_the_kick": 0.3}, {"kick_eV": 39.48, "outcome": "Si leaves", "kicked_atoms_that_tore_off_the_Si": ["Cl"], "others_that_flew_clear_and_were_taken_out": ["Cl, with 15.12 eV along the normal"], "after_fs": 76, "steps_calculated": 85, "highest_rise_of_the_group's_centre_Å": 5.08, "kinetic_energy_along_the_normal_eV": 3.92, "binding_that_remains_eV": 0.13, "spare_eV": 3.69, "gained_by_changes_of_spin_state_eV": 0.03, "drift_of_the_total_energy_%_of_the_kick": 0.2}, {"kick_eV": 44.05, "outcome": "SiCl leaves, and is so stretched that it may come apart", "kicked_atoms_that_tore_off_the_Si": ["Cl"], "after_fs": 59, "steps_calculated": 70, "highest_rise_of_the_group's_centre_Å": 5.58, "kinetic_energy_along_the_normal_eV": 24.58, "binding_that_remains_eV": 0.19, "spare_eV": 24.31, "gained_by_changes_of_spin_state_eV": 0.04, "drift_of_the_total_energy_%_of_the_kick": 0.2}], "the_slowest_flight_that_left": {"about": "In r²SCAN, after the kick of 37.37 eV. The rise, the kinetic energy and the pull are along the normal, for the centre of mass of the kicked atoms with any ligands that hung on them, less any that have broken away. Their moment is that within the PAW spheres, which hold only part of it.", "columns": ["fs", "rise_Å", "kinetic_energy_eV", "the_cell's_potential_energy_eV", "pull_back_eV_per_Å", "moment_μB"], "rows": [[5.08, 0.53, 34.91, 2.38, 7.58, 0.0], [10.23, 1.05, 30.44, 6.18, 9.27, 0.0], [15.46, 1.53, 26.65, 9.11, 6.24, 0.36], [21.62, 2.07, 23.91, 10.97, 3.73, 0.07], [26.93, 2.52, 22.38, 12.14, 3.43, 0.01], [33.24, 3.03, 20.56, 13.51, 3.66, 0.02], [39.71, 3.53, 18.74, 14.74, 3.56, 0.03], [46.35, 4.02, 17.13, 16.32, 2.89, 0.04], [54.13, 4.56, 15.8, 17.59, 1.99, 0.03], [96.87, 5.04, 1.54, 17.84, 0.12, 0.58]], "hardest_pull_eV_per_Å": 9.27, "at_a_rise_of_Å": 1.05, "as_Si_comes_clear": {"angle_from_the_normal_deg": 34, "kinetic_energy_of_its_sideways_motion_eV": 0.69, "kinetic_energy_of_the_slab_eV": 2.48, "largest_move_of_an_atom_of_the_slab_Å": 1.67}}, "tests_of_the_method": {"The frozen removal energy in r²SCAN on a shifted 2×2 mesh": {"eV": 12.77, "difference_eV": 0.0, "difference_%": 0.0}}, "structure": {"about": "In Å, with atoms counted from 0.", "cell": [[13.158, 0.0, 0.0], [-6.579, 11.395, 0.0], [0.0, 0.0, 23.3]], "symbols": ["Si", "Si", "Si", "Si", "Si", "Si", "Si", "Si", "Si", "N", "N", "N", "N", "N", "N", "N", "N", "N", "N", "N", "N", "Si", "Si", "Si", "Si", "Si", "Si", "Si", "Si", "Si", "N", "N", "N", "N", "N", "N", "N", "N", "N", "N", "N", "N", "H", "H", "H", "H", "H", "H", "H", "H", "H", "H", "H", "H", "H", "H", "H", "H", "H", "H", "Si", "Si", "Si", "Si", "Si", "Si", "Si", "Si", "Si", "N", "N", "N", "N", "N", "N", "N", "N", "N", "N", "N", "N", "Si", "Si", "Si", "Si", "Si", "Si", "Si", "Si", "Si", "N", "N", "N", "N", "N", "N", "N", "N", "N", "N", "N", "N", "Si", "Si", "Si", "Si", "Si", "Si", "Si", "Si", "Si", "N", "N", "N", "N", "N", "N", "N", "N", "N", "N", "N", "N", "H", "H", "H", "H", "H", "H", "H", "H", "N", "N", "H", "H", "H", "N", "H", "N", "N", "H", "H", "H", "N", "H", "H", "N", "H", "H", "H", "N", "H", "H", "Cl", "H", "H", "H"], "positions": [[1.52, 2.207, 3.197], [1.52, 9.804, 3.197], [8.099, 6.006, 3.197], [3.908, 4.011, 3.197], [10.487, 0.212, 3.197], [-2.672, 7.809, 3.197], [1.152, 5.177, 3.197], [7.731, 1.378, 3.197], [7.731, 8.975, 3.197], [2.193, 3.798, 3.197], [8.772, 0.0, 3.197], [-4.386, 7.597, 3.197], [-0.203, 9.989, 3.197], [6.376, 6.19, 3.197], [-0.203, 2.392, 3.197], [4.609, 2.426, 3.197], [4.609, 10.023, 3.197], [-1.97, 6.225, 3.197], [-4.406, 10.375, 3.197], [2.173, 6.577, 3.197], [8.752, 2.779, 3.197], [5.059, 1.591, 4.649], [5.059, 9.188, 4.649], [-1.52, 5.39, 4.649], [-3.908, 11.183, 4.649], [2.672, 7.384, 4.649], [9.251, 3.586, 4.649], [-1.152, 10.017, 4.649], [5.427, 6.218, 4.649], [-1.152, 2.42, 4.649], [4.386, 0.0, 4.649], [4.386, 7.597, 4.649], [-2.193, 3.798, 4.649], [0.203, 5.205, 4.649], [6.782, 1.406, 4.649], [6.782, 9.003, 4.649], [1.97, 1.372, 4.649], [1.97, 8.969, 4.649], [8.549, 5.171, 4.649], [4.406, 4.818, 4.649], [10.985, 1.02, 4.649], [-2.173, 8.617, 4.649], [4.546, 1.866, 2.36], [4.546, 9.463, 2.36], [-2.033, 5.664, 2.36], [-3.89, 10.602, 2.359], [2.69, 6.803, 2.359], [9.268, 3.005, 2.359], [-0.657, 10.323, 2.36], [5.922, 6.525, 2.36], [-0.657, 2.727, 2.36], [1.971, 1.461, 2.0], [1.971, 9.058, 2.0], [8.55, 5.26, 2.0], [4.328, 4.775, 2.0], [10.907, 0.976, 2.0], [-2.251, 8.573, 2.0], [0.28, 5.159, 2.0], [6.859, 1.361, 2.0], [6.859, 8.958, 2.0], [1.505, 2.208, 6.103], [1.506, 9.805, 6.103], [8.087, 6.01, 6.1], [3.914, 3.997, 6.103], [10.493, 0.2, 6.104], [-2.665, 7.8, 6.102], [1.16, 5.188, 6.102], [7.737, 1.388, 6.103], [7.737, 8.991, 6.102], [2.193, 3.798, 6.13], [8.773, 0.0, 6.129], [-4.387, 7.599, 6.126], [-0.22, 9.986, 6.094], [6.361, 6.185, 6.098], [-0.221, 2.391, 6.095], [4.619, 2.413, 6.094], [4.617, 10.009, 6.093], [-1.963, 6.212, 6.096], [-4.399, 10.391, 6.095], [2.181, 6.591, 6.094], [8.753, 2.797, 6.094], [5.076, 1.585, 7.556], [5.072, 9.187, 7.558], [-1.501, 5.383, 7.554], [-3.913, 11.202, 7.558], [2.666, 7.401, 7.557], [9.247, 3.593, 7.558], [-1.162, 10.006, 7.558], [5.409, 6.204, 7.556], [-1.165, 2.405, 7.559], [4.385, -0.001, 7.649], [4.386, 7.597, 7.65], [-2.193, 3.799, 7.65], [0.217, 5.215, 7.556], [6.792, 1.406, 7.552], [6.792, 9.02, 7.553], [1.952, 1.379, 7.557], [1.951, 8.973, 7.556], [8.541, 5.179, 7.564], [4.409, 4.8, 7.558], [10.989, 1.002, 7.556], [-2.169, 8.601, 7.554], [1.538, 2.209, 9.023], [1.537, 9.802, 9.023], [8.101, 6.045, 8.987], [3.898, 4.023, 9.024], [10.471, 0.233, 9.025], [-2.68, 7.831, 9.018], [1.146, 5.161, 9.02], [7.718, 1.359, 9.02], [7.715, 8.973, 9.018], [2.192, 3.798, 9.186], [8.768, -0.004, 9.183], [-4.387, 7.609, 9.146], [-0.16, 10.007, 8.942], [6.416, 6.214, 8.943], [-0.156, 2.415, 8.937], [4.566, 2.455, 8.934], [4.565, 10.056, 8.936], [-2.012, 6.261, 8.93], [-4.415, 10.332, 8.94], [2.171, 6.524, 8.937], [8.739, 2.715, 8.916], [4.177, 1.82, 9.634], [-2.256, 5.637, 9.695], [-3.664, 10.293, 9.633], [2.928, 6.485, 9.625], [9.397, 2.79, 9.689], [-0.498, 10.689, 9.626], [6.072, 6.885, 9.635], [-0.517, 3.065, 9.637], [2.095, 1.381, 10.432], [2.1, 8.971, 10.429], [2.061, 1.925, 11.287], [1.775, 0.432, 10.584], [1.787, 8.019, 10.574], [4.34, 4.922, 10.431], [3.878, 4.616, 11.281], [0.152, 5.107, 10.436], [6.72, 1.288, 10.428], [0.65, 4.817, 11.271], [7.239, 1.078, 11.275], [6.099, 2.075, 10.581], [10.918, 1.12, 10.435], [10.447, 0.839, 11.287], [11.902, 1.297, 10.595], [6.728, 8.87, 10.426], [7.204, 8.569, 11.269], [5.326, 5.089, 10.597], [2.054, 9.512, 11.285], [-2.261, 8.714, 10.437], [-2.709, 8.387, 11.286], [-1.284, 8.936, 10.588], [8.593, 5.123, 10.81], [-0.428, 5.914, 10.631], [6.062, 9.611, 10.607], [4.158, 9.422, 9.628]], "held_atoms": [0, 1, 2, 3, 4, 5, 6, 7, 8, 9, 10, 11, 12, 13, 14, 15, 16, 17, 18, 19, 20, 21, 22, 23, 24, 25, 26, 27, 28, 29, 30, 31, 32, 33, 34, 35, 36, 37, 38, 39, 40, 41, 42, 43, 44, 45, 46, 47, 48, 49, 50, 51, 52, 53, 54, 55, 56, 57, 58, 59], "kicked_atoms": [104, 153], "direction_of_the_kick": [0, 0, 1], "moves_of_over_0.2_Å_by_the_end_of_the_trial_at_37.37_eV": {"Si 104": [-0.29, 1.56, 5.27], "Si 107": [0.07, -0.07, 0.24], "Si 110": [-0.02, 0.13, 0.27], "N 113": [0.09, 0.22, 0.59], "N 115": [-0.09, -0.25, -0.05], "N 119": [-0.38, -0.18, 0.03], "H 124": [-0.7, -0.21, -0.21], "H 125": [0.01, 0.21, 0.16], "H 129": [1.27, -0.85, -0.68], "N 136": [-0.14, -0.34, 0.29], "H 137": [-0.54, 0.06, -0.04], "N 146": [-0.08, 0.38, 0.22], "H 147": [-0.49, -0.05, 0.07], "H 148": [-0.33, 0.03, 0.45], "N 150": [0.5, -0.3, 0.18], "H 151": [0.73, -0.26, 0.27], "H 152": [0.34, 0.06, -0.09], "Cl 153": [-0.12, 0.31, 6.55], "H 155": [-0.02, 0.41, 0.29], "H 156": [0.16, 0.06, 0.14]}}, "notes_on_the_results": {"doubts": ["A kick of 18.19 eV already tears Cl off the Si, which stays. So the kick that the Si needs doesn't show how strongly it's held."]}, "run_times": ["r²SCAN relaxation in VASP (157 atoms): 310 s on 32 vCPUs (AMD EPYC).", "single point in VASP (r²SCAN), 7 runs (155 to 157 atoms): 57 to 896 s each on 32 vCPUs (AMD EPYC, Intel Xeon).", "single points of a free atom or molecule in VASP, in several spin states (r²SCAN), 3 runs (1 to 2 atoms): 33 to 89 s each on 16 vCPUs (AMD EPYC).", "a leg of a r²SCAN trajectory in VASP, 18 runs (157 atoms): 865 to 5,370 s each on 32 vCPUs (AMD EPYC, Intel Xeon).", "single points in VASP (r²SCAN, r²SCAN+rVV10, PBEsol, RPBE), 2 runs (155 to 157 atoms): 130 to 330 s each on 32 vCPUs (AMD EPYC).", "single points of a free atom or molecule in VASP, in several spin states (r²SCAN, r²SCAN+rVV10, PBEsol, RPBE) (2 atoms): 69 s on 16 vCPUs (AMD EPYC).", "r²SCAN single point in VASP, with Bader's charges by critic2 (157 atoms): 105 s on 32 vCPUs (AMD EPYC).", "single points in VASP (r²SCAN, HSE06), 2 runs (155 to 157 atoms): 712 to 1,534 s each on 32 vCPUs (AMD EPYC).", "single points of a free atom or molecule in VASP, in several spin states (r²SCAN, HSE06) (2 atoms): 55 s on 16 vCPUs (Intel Xeon)."]}